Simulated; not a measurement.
{"formula": "BaMg9Au2", "space_group": "I4_1/amd", "property": "plasma frequency and Fermi velocity", "method": {"name": "r²SCAN", "program": "The DFT code and BoltzTraP2 26.3.1", "known_error": "In our tests on 28 metals, its plasma frequencies missed the measured ones by 13% in the median and were mostly too high, most of all in the magnets Fe and FeSn, at 1.7 and 2.6 times the measured."}, "notes": ["BoltzTraP2 interpolated the bands from 1881 irreducible k-points. The sums over the Fermi surface are at 300 K, without spin–orbit coupling. The plasma frequency is Drude's, unscreened. All electrons are taken to have one mean free path λ, which isn't calculated. Correlations that make electrons heavier are left out."], "values": {"plasma_frequency_eV": 3.03, "rms_fermi_velocity_1e5_m_per_s": 4.17, "resistivity_times_mean_free_path_1e-16_ohm_m2": 25.1, "lowest_plasma_frequency_eV": 2.06, "highest_plasma_frequency_eV": 3.41, "resistivity_times_mean_free_path_along_best_axis_1e-16_ohm_m2": 20.3, "resistivity_times_mean_free_path_along_worst_axis_1e-16_ohm_m2": 47.4}, "structure": {"origin_choice": 2, "cell": {"a": 11.986, "c": 7.77}, "sites": [["Ba", "4a", 0, 0.75, 0.125], ["Mg", "4b", 0, 0.25, 0.375], ["Mg", "32i", 0.124, 0.0499, 0.1958], ["Au", "8d", 0, 0, 0.5]], "relaxed_in": "r²SCAN", "starting_structure": "a calculated one from the Alexandria database"}, "ground_state": {"method": "r²SCAN", "program": "dft", "energy_above_hull_meV_per_atom": 0, "magnetic_order": "none"}, "notes_on_the_results": {"notes": ["The plasma frequency is 3.41 eV in the ab plane and 2.06 along c, with a root mean square of 3.03. On their own k-mesh, these sums have 0.47 states per eV and atom at the Fermi level.", "The resistivity times λ is 20.3 × 10⁻¹⁶ Ω m² in the ab plane and 47.4 along c, with a harmonic mean of 25.1."]}, "run_times": {"this_property": ["r²SCAN single point with band energies, 12 runs (24 atoms, 96 k-points): from 12 s (bands at 26 k-points) to 2.3 min (bands at 941 k-points) on 16 vCPUs (Intel Xeon), summing to 13 min.", "BoltzTraP2, band interpolation and Boltzmann transport, 6 runs (24 atoms, 9 bands): from 2 s (26 irreducible k-points) to 23 s (1,881 irreducible k-points) on 4 vCPUs (AMD EPYC), summing to 37 s.", "Together these used 3.6 vCPU-hours."]}}